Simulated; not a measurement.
{"fragment": "SiCl2I", "formula": "SiCl2I", "face": "CsCl-type RuSi(110)", "about": "Part of a network of reactions for the thermal atomic layer deposition of RuSi on itself. The slab was cut from the crystal at rev-vdW-DF2's lattice (a = 2.931 Å), and is 6.3 Å thick, with its lowest 50% of atoms held and Ru and Si outermost. In rev-vdW-DF2 it had the lowest surface energy of 8 endings of 5 low-index faces that aren't polar, each in its smallest cell, at chemical potentials midway between those of the film's equilibria with its two neighbouring solids. In rev-vdW-DF2's tests of this slab with Cl, CO and an adatom, a finer k-mesh than the energies' moved an energy of adsorption by up to 0.03 eV (1.5%), a wider cell (where the site was the same) by 0.02 eV (1.1%), and more held layers by 0.04 eV (2.2%), where the percentages are of those energies' mean size. The film is taken to be this form of the crystal, though it may grow in another, or be amorphous.", "method": "Plane-wave PAW DFT. rev-vdW-DF2 made the structures and vibrations, from starts that learned potentials proposed, and r²SCAN+rVV10, optB88-vdW and RPBE are single points on those structures. optB88-vdW is close kin to rev-vdW-DF2, so their agreement shows little, and RPBE has no dispersion, so it binds large fragments too weakly. A star marks what is adsorbed. Each fragment is alone in its cell on a clean face, where a film that grows is crowded and rough. Energies are electronic, with no zero-point energy unless they say so. The slab is Ru32Si32, with its lowest 32 atoms held, in a cell of 0.97 nm² by 22.5 Å, with a dipole correction. Its k-mesh is 2×2 shifted for structures and 3×3 for energies, which are extrapolated from a Gaussian smearing of 0.2 eV. Each energy had a search for lower electronic states. rev-vdW-DF2's also tested for a magnet, and the other methods have spin only where it found one. Free molecules and solids were relaxed in rev-vdW-DF2 too, in cells and meshes of their own, and each method has one cutoff for them and the slab. Atoms count as bonded within 1.22 times the sum of their covalent radii plus 0.1 Å, and hollows of different stacking aren't told apart. Wavenumbers are with the slab held still, so by the reduced mass the stretch of a bond to one of its atoms is too low, by up to about half where that atom is much the lighter.", "search": "The learned potential PET-MAD relaxed 112 starts, which were made by docking it at random sites. It then tried 64 changes to the lowest. Another learned potential relaxed 144 more starts. DFT relaxed 4 of the proposed structures.", "known_errors": ["Against 9 binding energies of H, O and small molecules on Ru, Rh and Ir, derived from measurements, the mean absolute error was 0.33 eV (29% of the mean size) in rev-vdW-DF2, 0.49 (43%) in r²SCAN+rVV10, 0.33 (29%) in optB88-vdW and 0.29 (25%) in RPBE. In rev-vdW-DF2, all of them were too strong. RPBE's error is mostly that of NH₃ and two alkanes, which it binds too weakly or not at all. In rev-vdW-DF2, 7 differences between them of over 0.2 eV (0.61 on average) were 25% off, and 100% had the right sign. So rev-vdW-DF2 missed our pass mark (0.2 eV and 25%, with differences under 50% off and 85% right in sign). Trends between faces are barely tested. No measured case had a halogen, a precursor or a large ligand, or was on Mo or a compound.", "A random 75 early fragments were searched again, about three times as hard and from another seed. In rev-vdW-DF2 that found a state over 0.1 eV lower (3% of a mean formation energy) in 6 of them, by at most 0.8 eV. The larger ones among them had had about 50 to 65 starts on PET-MAD, where later ones have 112."], "first_starts_that_became_something_else_on_PET-MAD": {"SiCl2* + I*": 2}, "formation_energy_eV": {"reaction": "2 HCl(g) + SiH4(g) + HI(g) → SiCl2I* + 3.5 H2(g)", "rev-vdW-DF2": -4.17, "r²SCAN+rVV10": -4.33, "optB88-vdW": -4.22, "RPBE": -2.85, "range": "1.48 eV, 38% of their mean size (0.16 eV without RPBE)", "signs": "agree"}, "in_rev-vdW-DF2": {"bonded": "Si to 1 Ru; I to 1 Ru", "bonds_to_the_slab_Å": {"Si2–Ru(s)": [2.35], "I4–Ru(s)": [2.78]}, "own_bonds_Å": {"Cl1–Si2": 2.09, "Si2–Cl3": 2.09, "Si2–I4": 2.66}, "bader_charge_e": -0.04, "bader_charges_e": {"Cl1": -0.74, "Si2": 1.71, "Cl3": -0.74, "I4": -0.28}, "work_function_eV": {"clean": 5.14, "with_it": 5.35}, "d_band_centre_of_the_bonded_atoms_when_clean_eV": -1.33, "largest_move_of_a_slab_atom_Å": 0.11, "wavenumbers_cm-1": "24 33 43 88 101 113 126 134 223 277 498 499", "poses_and_their_eV_above_it_on_the_structures_mesh": [["Si to 1 Ru; I to 1 Ru", 0.0], ["Cl to 1 Ru; Si to 1 Ru; I to 1 Ru", 0.03], ["Si to 1 Ru; I to 1 Ru", 0.04]], "structure_Å": "Cl1 0.00 0.00 3.47; Si2 0.99 -1.43 2.31; Cl3 2.67 -1.89 3.47; I4 -0.53 -3.57 2.73; Ru(s) 1.09 -1.29 -0.03; Ru(s) -0.61 -3.69 -0.05"}, "run_times": ["a search for a fragment's poses with the learned potential PET-MAD (68 atoms): 255 s on 16 vCPUs (AMD EPYC).", "relaxations with a learned potential, and not DFT (68 atoms): 15 s on one shared H100.", "rev-vdW-DF2 relaxation of a slab, 5 runs (64 to 68 atoms): 22 to 166 s each on 16 vCPUs (AMD EPYC, Intel Xeon).", "rev-vdW-DF2 single point on a slab, with a search for lower electronic states, 4 runs (64 to 68 atoms): 13 to 355 s each on 16 vCPUs (AMD EPYC, Intel Xeon).", "r²SCAN+rVV10 single point on a slab, with a search for lower electronic states, 2 runs (64 to 68 atoms): 57 to 77 s each on 16 vCPUs (AMD EPYC).", "optB88-vdW single point on a slab, with a search for lower electronic states, 2 runs (64 to 68 atoms): 25 to 27 s each on 16 vCPUs (AMD EPYC).", "RPBE single point on a slab, with a search for lower electronic states, 2 runs (64 to 68 atoms): 15 to 24 s each on 16 vCPUs (AMD EPYC).", "rev-vdW-DF2 force constants of an adsorbate by finite differences in the DFT code (68 atoms): 192 s on 16 vCPUs (AMD EPYC)."]}